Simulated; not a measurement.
{"material": "amorphous Si₀.₇Ta₀.₃O₁.₃₁N₀.₅₆ on GaN", "family": "amorphous insulators on GaN and silicon carbide", "design": {"channel": "GaN", "host": "Si", "guest": "Ta", "share": 0.3, "nitrogen": 0.3}, "what": "one periodic stack of amorphous Si₀.₇Ta₀.₃O₁.₃₁N₀.₅₆ and GaN(0001), with two interfaces", "formula": "Ga120Ta13H18N147O61Si30", "method": "Quenched from the melt with the learned potential PET-MAD, and partly relaxed in r²SCAN with the channel's inner planes held. The barriers use this stack's line-up, HSE06 edges for the channel, and dielectric-dependent PBE0 edges for the vibrating glass. The channel is two mirrored halves, whose backs are capped with hydrogen and face each other across a gap.", "check_against_measurements": {"summary": "Barriers for holes were compared with 18 photoemission values from three groups, mostly of simple oxides on GaN. A change of insulator within one group's values was 0.63 eV off, against 1.03 eV for predicting no change, but among the metal oxides alone it was hardly better than predicting no change. Barriers for electrons failed the same check (1.6 eV off, no better than no change), and oxynitrides, the interface's own dipole and the other properties are unchecked.", "properties": {"barrier for holes": {"bar": "missed, with an error in a change of 0.63 eV, where 0.5 was allowed and predicting no change gives 1.03", "least_change_taken_as_resolved": "0.65 eV"}}, "failed": {"barrier for electrons": "an error in a change of 1.63 eV, against a bar of 0.50 and 1.60 for predicting no change"}}, "known_limit": "Against 12 measured cases on GaN and SiC, ten of this method's conduction edges were within about 0.8 eV, as often high as low. MgO's was about 3 eV too low, and that of an oxide of Al and Ti 1.5 eV too high. So a change in the barrier for electrons between insulators was no better than predicting none.", "caveats": ["By our own rule, a cell is partly crystallised if its cations' strongest Bragg peak is over half a perfect crystal's. Glassy ones have 0.15 to 0.4 of it, and some lie between.", "The hybrid's gaps of these glasses can miss those of real films by about 2 eV either way. Silica's is 9.9 eV against a measured 8.9 (Afanas'ev and Stesmans, 2000), and MgO's barriers on GaN are 2.3 eV for holes and 0.1 for electrons, against a measured 1.2 and 2.8 (Supardan and colleagues, 2019)."], "against_photoemission": "This very pair wasn't compared. In the check's SiO₂ on GaN, the barrier for holes is within 0.1 eV of the median of 2 series of measurements (whose values span 1.2 eV). Nitrogen moves the valence edge, and this design may miss by another amount.", "quench_ps": 13.8, "partly_crystallised": false, "strongest_bragg_peak_of_the_cations": 0.171, "barriers_ev": {"electrons": 2.632, "holes": -0.229}, "r2scan_gap_at_one_k_point_ev": 0.134, "largest_force_left_ev_angstrom": 0.061, "structure_from_learned_potential": {"lattice_angstrom": [[9.567, 5.524, 0.0], [-9.567, 5.524, 0.0], [0.0, 0.0, 47.118]], "sites_fractional": [["Ga", 0.9981, 0.4993, 0.5966], ["Ga", 0.1723, 0.8425, 0.5941], ["Ga", 0.0007, 0.0116, 0.5927], ["Ga", 0.1489, 0.3046, 0.5959], ["Ga", 0.3427, 0.6563, 0.5977], ["Ga", 0.3365, 0.1769, 0.5908], ["Ga", 0.4933, 0.5118, 0.596], ["Ga", 0.6662, 0.8374, 0.5919], ["Ga", 0.506, 0.0034, 0.595], ["Ga", 0.666, 0.3385, 0.5984], ["Ga", 0.8275, 0.6658, 0.5954], ["Ga", 0.8436, 0.1668, 0.5964], ["N", 0.1733, 0.6704, 0.5871], ["N", 0.339, 0.0056, 0.5822], ["N", 0.1694, 0.1622, 0.5767], ["N", 0.3156, 0.4824, 0.5819], ["N", 0.4936, 0.83, 0.5819], ["N", 0.5075, 0.3475, 0.5828], ["N", 0.6629, 0.6692, 0.581], ["N", 0.8301, 0.9998, 0.5788], ["N", 0.6716, 0.172, 0.5831], ["N", 0.8338, 0.5024, 0.5824], ["N", 0.0009, 0.8364, 0.5842], ["N", 0.0001, 0.3364, 0.582], ["Ga", 0.1676, 0.666, 0.5413], ["Ga", 0.3347, 0.001, 0.5398], ["Ga", 0.1667, 0.1671, 0.5376], ["Ga", 0.3305, 0.4967, 0.5406], ["Ga", 0.4987, 0.8328, 0.5401], ["Ga", 0.5031, 0.3369, 0.5406], ["Ga", 0.6661, 0.6666, 0.5398], ["Ga", 0.833, 0.0009, 0.5387], ["Ga", 0.6684, 0.1684, 0.5413], ["Ga", 0.8328, 0.4993, 0.5409], ["Ga", 0.9995, 0.8339, 0.5406], ["Ga", 0.0, 0.3331, 0.5406], ["N", 0.0, 0.5, 0.5268], ["N", 0.1667, 0.8333, 0.5268], ["N", 0.0, 0.0, 0.5268], ["N", 0.1667, 0.3333, 0.5268], ["N", 0.3333, 0.6667, 0.5268], ["N", 0.3333, 0.1667, 0.5268], ["N", 0.5, 0.5, 0.5268], ["N", 0.6667, 0.8333, 0.5268], ["N", 0.5, 0.0, 0.5268], ["N", 0.6667, 0.3333, 0.5268], ["N", 0.8333, 0.6667, 0.5268], ["N", 0.8333, 0.1667, 0.5268], ["Ga", 0.0, 0.5, 0.4852], ["Ga", 0.1667, 0.8333, 0.4852], ["Ga", 0.0, 0.0, 0.4852], ["Ga", 0.1667, 0.3333, 0.4852], ["Ga", 0.3333, 0.6667, 0.4852], ["Ga", 0.3333, 0.1667, 0.4852], ["Ga", 0.5, 0.5, 0.4852], ["Ga", 0.6667, 0.8333, 0.4852], ["Ga", 0.5, 0.0, 0.4852], ["Ga", 0.6667, 0.3333, 0.4852], ["Ga", 0.8333, 0.6667, 0.4852], ["Ga", 0.8333, 0.1667, 0.4852], ["N", 0.1667, 0.6667, 0.4717], ["N", 0.3333, 1.0, 0.4717], ["N", 0.1667, 0.1667, 0.4717], ["N", 0.3333, 0.5, 0.4717], ["N", 0.5, 0.8333, 0.4717], ["N", 0.5, 0.3333, 0.4717], ["N", 0.6667, 0.6667, 0.4717], ["N", 0.8333, 1.0, 0.4717], ["N", 0.6667, 0.1667, 0.4717], ["N", 0.8333, 0.5, 0.4717], ["N", 0.0, 0.8333, 0.4717], ["N", 1.0, 0.3333, 0.4717], ["Ga", 0.1667, 0.6667, 0.4301], ["Ga", 0.3333, 1.0, 0.4301], ["Ga", 0.1667, 0.1667, 0.4301], ["Ga", 0.3333, 0.5, 0.4301], ["Ga", 0.5, 0.8333, 0.4301], ["Ga", 0.5, 0.3333, 0.4301], ["Ga", 0.6667, 0.6667, 0.4301], ["Ga", 0.8333, 1.0, 0.4301], ["Ga", 0.6667, 0.1667, 0.4301], ["Ga", 0.8333, 0.5, 0.4301], ["Ga", 0.0, 0.8333, 0.4301], ["Ga", 1.0, 0.3333, 0.4301], ["N", 0.0, 0.5, 0.4165], ["N", 0.1667, 0.8333, 0.4165], ["N", 0.0, 0.0, 0.4165], ["N", 0.1667, 0.3333, 0.4165], ["N", 0.3333, 0.6667, 0.4165], ["N", 0.3333, 0.1667, 0.4165], ["N", 0.5, 0.5, 0.4165], ["N", 0.6667, 0.8333, 0.4165], ["N", 0.5, 0.0, 0.4165], ["N", 0.6667, 0.3333, 0.4165], ["N", 0.8333, 0.6667, 0.4165], ["N", 0.8333, 0.1667, 0.4165], ["Ga", 0.0, 0.5, 0.375], ["Ga", 0.1667, 0.8333, 0.375], ["Ga", 0.0, 0.0, 0.375], ["Ga", 0.1667, 0.3333, 0.375], ["Ga", 0.3333, 0.6667, 0.375], ["Ga", 0.3333, 0.1667, 0.375], ["Ga", 0.5, 0.5, 0.375], ["Ga", 0.6667, 0.8333, 0.375], ["Ga", 0.5, 0.0, 0.375], ["Ga", 0.6667, 0.3333, 0.375], ["Ga", 0.8333, 0.6667, 0.375], ["Ga", 0.8333, 0.1667, 0.375], ["N", 0.1667, 0.6667, 0.3614], ["N", 0.3333, 1.0, 0.3614], ["N", 0.1667, 0.1667, 0.3614], ["N", 0.3333, 0.5, 0.3614], ["N", 0.5, 0.8333, 0.3614], ["N", 0.5, 0.3333, 0.3614], ["N", 0.6667, 0.6667, 0.3614], ["N", 0.8333, 1.0, 0.3614], ["N", 0.6667, 0.1667, 0.3614], ["N", 0.8333, 0.5, 0.3614], ["N", 0.0, 0.8333, 0.3614], ["N", 1.0, 0.3333, 0.3614], ["H", 0.3333, 1.0, 0.3398], ["H", 0.1667, 0.1667, 0.3398], ["H", 0.3333, 0.5, 0.3398], ["H", 0.5, 0.8333, 0.3398], ["H", 0.6667, 0.6667, 0.3398], ["H", 0.6667, 0.1667, 0.3398], ["H", 0.8333, 0.5, 0.3398], ["H", 0.0, 0.8333, 0.3398], ["H", 1.0, 0.3333, 0.3398], ["Ga", 0.0069, 0.509, 0.9997], ["Ga", 0.1735, 0.8338, 0.0002], ["Ga", 0.9998, 0.0023, 0.9995], ["Ga", 0.1764, 0.3383, 1.0], ["Ga", 0.3331, 0.6663, 0.9993], ["Ga", 0.3356, 0.1621, 0.9986], ["Ga", 0.503, 0.5036, 1.0], ["Ga", 0.6693, 0.8329, 0.0006], ["Ga", 0.5, 0.9995, 1.0], ["Ga", 0.6718, 0.3287, 0.0017], ["Ga", 0.8319, 0.6654, 0.0022], ["Ga", 0.8317, 0.1681, 0.0009], ["N", 0.1704, 0.6681, 0.0155], ["N", 0.3361, 0.0021, 0.0149], ["N", 0.1688, 0.1667, 0.0118], ["N", 0.3358, 0.5007, 0.0146], ["N", 0.5016, 0.8327, 0.0127], ["N", 0.5021, 0.3323, 0.0115], ["N", 0.6684, 0.6672, 0.0154], ["N", 0.8372, 0.0047, 0.0135], ["N", 0.6674, 0.1611, 0.0156], ["N", 0.8358, 0.5011, 0.0146], ["N", 0.0021, 0.8362, 0.0115], ["N", 0.0037, 0.3348, 0.0105], ["Ga", 0.1677, 0.6671, 0.0557], ["Ga", 0.334, 0.0004, 0.0555], ["Ga", 0.1675, 0.1667, 0.0546], ["Ga", 0.334, 0.5009, 0.0554], ["Ga", 0.4996, 0.833, 0.0546], ["Ga", 0.4999, 0.3332, 0.0544], ["Ga", 0.6664, 0.6665, 0.056], ["Ga", 0.8337, 0.0004, 0.0553], ["Ga", 0.6662, 0.1652, 0.0562], ["Ga", 0.834, 0.5002, 0.0556], ["Ga", 0.0009, 0.8338, 0.0547], ["Ga", 0.0008, 0.3341, 0.0545], ["N", 0.0, 0.5, 0.0687], ["N", 0.1667, 0.8333, 0.0687], ["N", 0.0, 0.0, 0.0687], ["N", 0.1667, 0.3333, 0.0687], ["N", 0.3333, 0.6667, 0.0687], ["N", 0.3333, 0.1667, 0.0687], ["N", 0.5, 0.5, 0.0687], ["N", 0.6667, 0.8333, 0.0687], ["N", 0.5, 0.0, 0.0687], ["N", 0.6667, 0.3333, 0.0687], ["N", 0.8333, 0.6667, 0.0687], ["N", 0.8333, 0.1667, 0.0687], ["Ga", 0.0, 0.5, 0.1102], ["Ga", 0.1667, 0.8333, 0.1102], ["Ga", 0.0, 0.0, 0.1102], ["Ga", 0.1667, 0.3333, 0.1102], ["Ga", 0.3333, 0.6667, 0.1102], ["Ga", 0.3333, 0.1667, 0.1102], ["Ga", 0.5, 0.5, 0.1102], ["Ga", 0.6667, 0.8333, 0.1102], ["Ga", 0.5, 0.0, 0.1102], ["Ga", 0.6667, 0.3333, 0.1102], ["Ga", 0.8333, 0.6667, 0.1102], ["Ga", 0.8333, 0.1667, 0.1102], ["N", 0.1667, 0.6667, 0.1238], ["N", 0.3333, 1.0, 0.1238], ["N", 0.1667, 0.1667, 0.1238], ["N", 0.3333, 0.5, 0.1238], ["N", 0.5, 0.8333, 0.1238], ["N", 0.5, 0.3333, 0.1238], ["N", 0.6667, 0.6667, 0.1238], ["N", 0.8333, 1.0, 0.1238], ["N", 0.6667, 0.1667, 0.1238], ["N", 0.8333, 0.5, 0.1238], ["N", 0.0, 0.8333, 0.1238], ["N", 1.0, 0.3333, 0.1238], ["Ga", 0.1667, 0.6667, 0.1654], ["Ga", 0.3333, 1.0, 0.1654], ["Ga", 0.1667, 0.1667, 0.1654], ["Ga", 0.3333, 0.5, 0.1654], ["Ga", 0.5, 0.8333, 0.1654], ["Ga", 0.5, 0.3333, 0.1654], ["Ga", 0.6667, 0.6667, 0.1654], ["Ga", 0.8333, 1.0, 0.1654], ["Ga", 0.6667, 0.1667, 0.1654], ["Ga", 0.8333, 0.5, 0.1654], ["Ga", 0.0, 0.8333, 0.1654], ["Ga", 1.0, 0.3333, 0.1654], ["N", 0.0, 0.5, 0.1789], ["N", 0.1667, 0.8333, 0.1789], ["N", 0.0, 0.0, 0.1789], ["N", 0.1667, 0.3333, 0.1789], ["N", 0.3333, 0.6667, 0.1789], ["N", 0.3333, 0.1667, 0.1789], ["N", 0.5, 0.5, 0.1789], ["N", 0.6667, 0.8333, 0.1789], ["N", 0.5, 0.0, 0.1789], ["N", 0.6667, 0.3333, 0.1789], ["N", 0.8333, 0.6667, 0.1789], ["N", 0.8333, 0.1667, 0.1789], ["Ga", 0.0, 0.5, 0.2205], ["Ga", 0.1667, 0.8333, 0.2205], ["Ga", 0.0, 0.0, 0.2205], ["Ga", 0.1667, 0.3333, 0.2205], ["Ga", 0.3333, 0.6667, 0.2205], ["Ga", 0.3333, 0.1667, 0.2205], ["Ga", 0.5, 0.5, 0.2205], ["Ga", 0.6667, 0.8333, 0.2205], ["Ga", 0.5, 0.0, 0.2205], ["Ga", 0.6667, 0.3333, 0.2205], ["Ga", 0.8333, 0.6667, 0.2205], ["Ga", 0.8333, 0.1667, 0.2205], ["N", 0.1667, 0.6667, 0.2341], ["N", 0.3333, 1.0, 0.2341], ["N", 0.1667, 0.1667, 0.2341], ["N", 0.3333, 0.5, 0.2341], ["N", 0.5, 0.8333, 0.2341], ["N", 0.5, 0.3333, 0.2341], ["N", 0.6667, 0.6667, 0.2341], ["N", 0.8333, 1.0, 0.2341], ["N", 0.6667, 0.1667, 0.2341], ["N", 0.8333, 0.5, 0.2341], ["N", 0.0, 0.8333, 0.2341], ["N", 1.0, 0.3333, 0.2341], ["H", 0.3333, 1.0, 0.2557], ["H", 0.1667, 0.1667, 0.2557], ["H", 0.3333, 0.5, 0.2557], ["H", 0.5, 0.8333, 0.2557], ["H", 0.6667, 0.6667, 0.2557], ["H", 0.6667, 0.1667, 0.2557], ["H", 0.8333, 0.5, 0.2557], ["H", 0.0, 0.8333, 0.2557], ["H", 1.0, 0.3333, 0.2557], ["O", 0.5176, 0.0064, 0.6347], ["O", 0.9285, 0.6204, 0.851], ["O", 0.3186, 0.9523, 0.7025], ["Ta", 0.9507, 0.7202, 0.7207], ["O", 0.7031, 0.498, 0.822], ["Ta", 0.8342, 0.4858, 0.9453], ["N", 0.3122, 0.726, 0.7255], ["O", 0.3634, 0.1041, 0.8573], ["Ta", 0.9579, 0.069, 0.7154], ["O", 0.6852, 0.6813, 0.9154], ["Si", 0.464, 0.9542, 0.783], ["O", 0.2405, 0.3524, 0.9596], ["N", 0.8452, 0.3442, 0.8255], ["O", 0.8452, 0.7954, 0.8718], ["O", 0.304, 0.1152, 0.9589], ["O", 0.9184, 0.5141, 0.7833], ["O", 0.2659, 0.51, 0.6721], ["Ta", 0.1624, 0.1823, 0.9336], ["N", 0.6519, 0.7713, 0.7594], ["Si", 0.7996, 0.74, 0.6582], ["Ta", 0.1867, 0.5951, 0.6974], ["Ta", 0.0043, 0.0545, 0.8173], ["Si", 0.5612, 0.3871, 0.805], ["Si", 0.1113, 0.3607, 0.75], ["O", 0.1062, 0.2227, 0.7341], ["O", 0.5187, 0.4822, 0.8681], ["N", 0.3903, 0.6318, 0.8331], ["O", 0.9058, 0.9498, 0.7813], ["Si", 0.6245, 0.8689, 0.7836], ["Si", 0.7969, 0.5188, 0.7657], ["O", 0.9659, 0.4715, 0.6354], ["O", 0.0905, 0.439, 0.7215], ["O", 0.8423, 0.3458, 0.6845], ["N", 0.8844, 0.0675, 0.6768], ["N", 0.6714, 0.3447, 0.6404], ["Ta", 0.4141, 0.5548, 0.8732], ["N", 0.2228, 0.3882, 0.8561], ["O", 0.7098, 0.3639, 0.8674], ["O", 0.2422, 0.9578, 0.6424], ["O", 0.6405, 0.8562, 0.8171], ["O", 0.2407, 0.1246, 0.9046], ["Si", 0.8254, 0.3551, 0.6501], ["O", 0.4198, 0.1675, 0.6692], ["N", 0.2973, 0.6294, 0.9597], ["O", 0.3423, 0.9644, 0.9136], ["N", 0.718, 0.8329, 0.9622], ["O", 0.8365, 0.4966, 0.7307], ["Ta", 0.4638, 0.5815, 0.67], ["Si", 0.3447, 0.9928, 0.9474], ["O", 0.7161, 0.233, 0.7352], ["O", 0.7696, 0.6359, 0.6322], ["N", 0.739, 0.3123, 0.9653], ["O", 0.9271, 0.8914, 0.6463], ["O", 0.1272, 0.8165, 0.7391], ["Ta", 0.4235, 0.6531, 0.7488], ["O", 0.7985, 0.1998, 0.6378], ["O", 0.6573, 0.1826, 0.9128], ["O", 0.6217, 0.3499, 0.698], ["Si", 0.8022, 0.1852, 0.843], ["O", 0.3474, 0.818, 0.87], ["O", 0.3846, 0.9802, 0.7565], ["Ta", 0.2753, 0.4482, 0.8165], ["Si", 0.2103, 0.0577, 0.872], ["N", 0.1283, 0.8743, 0.8756], ["Si", 0.7813, 0.1638, 0.7571], ["N", 0.4435, 0.7902, 0.7766], ["N", 0.0943, 0.1061, 0.8576], ["O", 0.6653, 0.4261, 0.9202], ["O", 0.5634, 0.969, 0.6845], ["Si", 0.2898, 0.8692, 0.7326], ["O", 0.8171, 0.0732, 0.7339], ["N", 0.9241, 0.8908, 0.7257], ["O", 0.4693, 0.6115, 0.7096], ["Si", 0.718, 0.3425, 0.9003], ["Ta", 0.383, 0.933, 0.6665], ["Si", 0.7292, 0.8029, 0.8914], ["Si", 0.9578, 0.4016, 0.7974], ["O", 0.1455, 0.2214, 0.8037], ["N", 0.2229, 0.8398, 0.9621], ["O", 0.1166, 0.4727, 0.8077], ["N", 0.508, 0.0408, 0.9605], ["O", 0.4344, 0.4181, 0.8059], ["N", 0.8482, 0.6843, 0.7576], ["Ta", 0.7049, 0.0213, 0.6575], ["Si", 0.8196, 0.9807, 0.9442], ["O", 0.524, 0.2321, 0.8147], ["N", 0.6504, 0.0387, 0.7767], ["N", 0.5066, 0.5508, 0.9612], ["N", 0.2739, 0.4787, 0.7633], ["N", 0.0204, 0.5668, 0.9612], ["O", 0.866, 0.1031, 0.8235], ["Si", 0.9737, 0.7872, 0.8559], ["O", 0.1403, 0.1028, 0.6707], ["O", 0.3533, 0.5171, 0.9129], ["O", 0.783, 0.6265, 0.9621], ["O", 0.31, 0.222, 0.627], ["Si", 0.6638, 0.1564, 0.9467], ["N", 0.6257, 0.0833, 0.8495], ["Si", 0.2447, 0.8325, 0.8922], ["O", 0.9245, 0.2327, 0.8677], ["Si", 0.9951, 0.0602, 0.6522], ["O", 0.8479, 0.6903, 0.6861], ["N", 0.089, 0.2451, 0.9083], ["O", 0.6347, 0.4132, 0.7725], ["Si", 0.4845, 0.1002, 0.8365], ["O", 0.8081, 0.9525, 0.9105], ["O", 0.2956, 0.7466, 0.663], ["Si", 0.8246, 0.8238, 0.7587], ["Si", 0.7552, 0.3518, 0.712], ["O", 0.6922, 0.9093, 0.6287], ["O", 0.8831, 0.4271, 0.9114], ["O", 0.7841, 0.1051, 0.9553], ["Si", 0.2716, 0.114, 0.6523], ["O", 0.4495, 0.6136, 0.6272], ["N", 0.4184, 0.9501, 0.8168], ["O", 0.6569, 0.7402, 0.668], ["O", 0.174, 0.6943, 0.913], ["Si", 0.6659, 0.6695, 0.949], ["Si", 0.1822, 0.6817, 0.9476], ["Si", 0.5578, 0.3276, 0.6664], ["O", 0.4941, 0.4324, 0.664], ["N", 0.9467, 0.2927, 0.7691], ["Si", 0.8042, 0.4641, 0.8413], ["O", 0.9883, 0.0448, 0.9562], ["Si", 0.0796, 0.2458, 0.872], ["Si", 0.3526, 0.522, 0.9468], ["N", 0.0167, 0.1471, 0.6219], ["Ta", 0.4977, 0.8344, 0.845], ["O", 0.0535, 0.649, 0.6956], ["O", 0.001, 0.8755, 0.8265], ["N", 0.58, 0.7762, 0.8753]]}, "structure_after_r2scan": {"lattice_angstrom": [[9.567, 5.524, 0.0], [-9.567, 5.524, 0.0], [0.0, 0.0, 47.118]], "sites_fractional": [["Ga", 0.9966, 0.4998, 0.5969], ["Ga", 0.1726, 0.8427, 0.5959], ["Ga", 0.9999, 0.0112, 0.5936], ["Ga", 0.1469, 0.3024, 0.597], ["Ga", 0.3416, 0.6554, 0.5972], ["Ga", 0.3343, 0.1741, 0.591], ["Ga", 0.4933, 0.5116, 0.5958], ["Ga", 0.6654, 0.8371, 0.5939], ["Ga", 0.5047, 0.0027, 0.5957], ["Ga", 0.6631, 0.3379, 0.599], ["Ga", 0.8261, 0.6652, 0.5957], ["Ga", 0.8387, 0.168, 0.5957], ["N", 0.1722, 0.6703, 0.5869], ["N", 0.3379, 0.0038, 0.5823], ["N", 0.1681, 0.1621, 0.5769], ["N", 0.3146, 0.4812, 0.5817], ["N", 0.4945, 0.8305, 0.5821], ["N", 0.5049, 0.3459, 0.5829], ["N", 0.6627, 0.6707, 0.581], ["N", 0.8288, 0.0005, 0.5795], ["N", 0.6685, 0.1719, 0.5829], ["N", 0.8316, 0.5014, 0.5824], ["N", 0.0006, 0.836, 0.5846], ["N", 0.9997, 0.3361, 0.5824], ["Ga", 0.1677, 0.6665, 0.5416], ["Ga", 0.3344, 0.0004, 0.5402], ["Ga", 0.1666, 0.1673, 0.5379], ["Ga", 0.33, 0.4961, 0.5406], ["Ga", 0.4993, 0.8331, 0.5406], ["Ga", 0.5028, 0.3368, 0.5408], ["Ga", 0.666, 0.6672, 0.54], ["Ga", 0.8326, 0.0005, 0.5393], ["Ga", 0.6675, 0.1682, 0.5413], ["Ga", 0.8323, 0.4992, 0.5411], ["Ga", 0.9998, 0.834, 0.5411], ["Ga", 0.0005, 0.3334, 0.5409], ["N", 0.0, 0.5, 0.5268], ["N", 0.1667, 0.8333, 0.5268], ["N", 0.0, 0.0, 0.5268], ["N", 0.1667, 0.3333, 0.5268], ["N", 0.3333, 0.6667, 0.5268], ["N", 0.3333, 0.1667, 0.5268], ["N", 0.5, 0.5, 0.5268], ["N", 0.6667, 0.8333, 0.5268], ["N", 0.5, 0.0, 0.5268], ["N", 0.6667, 0.3333, 0.5268], ["N", 0.8333, 0.6667, 0.5268], ["N", 0.8333, 0.1667, 0.5268], ["Ga", 0.0, 0.5, 0.4852], ["Ga", 0.1667, 0.8333, 0.4852], ["Ga", 0.0, 0.0, 0.4852], ["Ga", 0.1667, 0.3333, 0.4852], ["Ga", 0.3333, 0.6667, 0.4852], ["Ga", 0.3333, 0.1667, 0.4852], ["Ga", 0.5, 0.5, 0.4852], ["Ga", 0.6667, 0.8333, 0.4852], ["Ga", 0.5, 0.0, 0.4852], ["Ga", 0.6667, 0.3333, 0.4852], ["Ga", 0.8333, 0.6667, 0.4852], ["Ga", 0.8333, 0.1667, 0.4852], ["N", 0.1667, 0.6667, 0.4717], ["N", 0.3333, 1.0, 0.4717], ["N", 0.1667, 0.1667, 0.4717], ["N", 0.3333, 0.5, 0.4717], ["N", 0.5, 0.8333, 0.4717], ["N", 0.5, 0.3333, 0.4717], ["N", 0.6667, 0.6667, 0.4717], ["N", 0.8333, 1.0, 0.4717], ["N", 0.6667, 0.1667, 0.4717], ["N", 0.8333, 0.5, 0.4717], ["N", 0.0, 0.8333, 0.4717], ["N", 1.0, 0.3333, 0.4717], ["Ga", 0.1667, 0.6667, 0.4301], ["Ga", 0.3333, 1.0, 0.4301], ["Ga", 0.1667, 0.1667, 0.4301], ["Ga", 0.3333, 0.5, 0.4301], ["Ga", 0.5, 0.8333, 0.4301], ["Ga", 0.5, 0.3333, 0.4301], ["Ga", 0.6667, 0.6667, 0.4301], ["Ga", 0.8333, 1.0, 0.4301], ["Ga", 0.6667, 0.1667, 0.4301], ["Ga", 0.8333, 0.5, 0.4301], ["Ga", 0.0, 0.8333, 0.4301], ["Ga", 1.0, 0.3333, 0.4301], ["N", 0.0, 0.5, 0.4165], ["N", 0.1667, 0.8333, 0.4165], ["N", 0.0, 0.0, 0.4165], ["N", 0.1667, 0.3333, 0.4165], ["N", 0.3333, 0.6667, 0.4165], ["N", 0.3333, 0.1667, 0.4165], ["N", 0.5, 0.5, 0.4165], ["N", 0.6667, 0.8333, 0.4165], ["N", 0.5, 0.0, 0.4165], ["N", 0.6667, 0.3333, 0.4165], ["N", 0.8333, 0.6667, 0.4165], ["N", 0.8333, 0.1667, 0.4165], ["Ga", 0.0, 0.5, 0.375], ["Ga", 0.1667, 0.8333, 0.375], ["Ga", 0.0, 0.0, 0.375], ["Ga", 0.1667, 0.3333, 0.375], ["Ga", 0.3333, 0.6667, 0.375], ["Ga", 0.3333, 0.1667, 0.375], ["Ga", 0.5, 0.5, 0.375], ["Ga", 0.6667, 0.8333, 0.375], ["Ga", 0.5, 0.0, 0.375], ["Ga", 0.6667, 0.3333, 0.375], ["Ga", 0.8333, 0.6667, 0.375], ["Ga", 0.8333, 0.1667, 0.375], ["N", 0.1667, 0.6667, 0.3614], ["N", 0.3333, 1.0, 0.3614], ["N", 0.1667, 0.1667, 0.3614], ["N", 0.3333, 0.5, 0.3614], ["N", 0.5, 0.8333, 0.3614], ["N", 0.5, 0.3333, 0.3614], ["N", 0.6667, 0.6667, 0.3614], ["N", 0.8333, 1.0, 0.3614], ["N", 0.6667, 0.1667, 0.3614], ["N", 0.8333, 0.5, 0.3614], ["N", 0.0, 0.8333, 0.3614], ["N", 1.0, 0.3333, 0.3614], ["H", 0.3333, 1.0, 0.3398], ["H", 0.1667, 0.1667, 0.3398], ["H", 0.3333, 0.5, 0.3398], ["H", 0.5, 0.8333, 0.3398], ["H", 0.6667, 0.6667, 0.3398], ["H", 0.6667, 0.1667, 0.3398], ["H", 0.8333, 0.5, 0.3398], ["H", 0.0, 0.8333, 0.3398], ["H", 1.0, 0.3333, 0.3398], ["Ga", 0.0064, 0.5084, 0.9995], ["Ga", 0.1727, 0.8324, 0.9999], ["Ga", 0.9986, 0.0014, 0.9989], ["Ga", 0.1758, 0.3368, 0.9995], ["Ga", 0.3317, 0.6643, 0.9991], ["Ga", 0.3347, 0.16, 0.9982], ["Ga", 0.5016, 0.5024, 0.9998], ["Ga", 0.6687, 0.8317, 0.0003], ["Ga", 0.4988, 0.9984, 0.9999], ["Ga", 0.6714, 0.3267, 0.0015], ["Ga", 0.8304, 0.6639, 0.002], ["Ga", 0.8306, 0.1675, 0.0002], ["N", 0.1701, 0.6675, 0.0155], ["N", 0.3351, 0.0006, 0.0149], ["N", 0.1682, 0.1653, 0.0118], ["N", 0.3349, 0.4993, 0.0146], ["N", 0.5008, 0.8314, 0.0126], ["N", 0.5014, 0.3308, 0.0114], ["N", 0.6673, 0.666, 0.0154], ["N", 0.8365, 0.0042, 0.0134], ["N", 0.6666, 0.1596, 0.0157], ["N", 0.835, 0.4998, 0.0146], ["N", 0.0009, 0.8349, 0.0114], ["N", 0.0034, 0.334, 0.0106], ["Ga", 0.1676, 0.667, 0.0555], ["Ga", 0.3339, 0.0003, 0.0553], ["Ga", 0.1673, 0.1665, 0.0543], ["Ga", 0.3337, 0.5007, 0.0552], ["Ga", 0.4995, 0.8329, 0.0543], ["Ga", 0.4998, 0.3329, 0.0541], ["Ga", 0.6662, 0.6664, 0.0558], ["Ga", 0.8336, 0.0005, 0.0549], ["Ga", 0.6662, 0.165, 0.056], ["Ga", 0.8339, 0.5001, 0.0554], ["Ga", 0.0007, 0.8338, 0.0544], ["Ga", 0.0007, 0.3338, 0.0542], ["N", 0.0, 0.5, 0.0687], ["N", 0.1667, 0.8333, 0.0687], ["N", 0.0, 0.0, 0.0687], ["N", 0.1667, 0.3333, 0.0687], ["N", 0.3333, 0.6667, 0.0687], ["N", 0.3333, 0.1667, 0.0687], ["N", 0.5, 0.5, 0.0687], ["N", 0.6667, 0.8333, 0.0687], ["N", 0.5, 0.0, 0.0687], ["N", 0.6667, 0.3333, 0.0687], ["N", 0.8333, 0.6667, 0.0687], ["N", 0.8333, 0.1667, 0.0687], ["Ga", 0.0, 0.5, 0.1102], ["Ga", 0.1667, 0.8333, 0.1102], ["Ga", 0.0, 0.0, 0.1102], ["Ga", 0.1667, 0.3333, 0.1102], ["Ga", 0.3333, 0.6667, 0.1102], ["Ga", 0.3333, 0.1667, 0.1102], ["Ga", 0.5, 0.5, 0.1102], ["Ga", 0.6667, 0.8333, 0.1102], ["Ga", 0.5, 0.0, 0.1102], ["Ga", 0.6667, 0.3333, 0.1102], ["Ga", 0.8333, 0.6667, 0.1102], ["Ga", 0.8333, 0.1667, 0.1102], ["N", 0.1667, 0.6667, 0.1238], ["N", 0.3333, 1.0, 0.1238], ["N", 0.1667, 0.1667, 0.1238], ["N", 0.3333, 0.5, 0.1238], ["N", 0.5, 0.8333, 0.1238], ["N", 0.5, 0.3333, 0.1238], ["N", 0.6667, 0.6667, 0.1238], ["N", 0.8333, 1.0, 0.1238], ["N", 0.6667, 0.1667, 0.1238], ["N", 0.8333, 0.5, 0.1238], ["N", 0.0, 0.8333, 0.1238], ["N", 1.0, 0.3333, 0.1238], ["Ga", 0.1667, 0.6667, 0.1654], ["Ga", 0.3333, 1.0, 0.1654], ["Ga", 0.1667, 0.1667, 0.1654], ["Ga", 0.3333, 0.5, 0.1654], ["Ga", 0.5, 0.8333, 0.1654], ["Ga", 0.5, 0.3333, 0.1654], ["Ga", 0.6667, 0.6667, 0.1654], ["Ga", 0.8333, 1.0, 0.1654], ["Ga", 0.6667, 0.1667, 0.1654], ["Ga", 0.8333, 0.5, 0.1654], ["Ga", 0.0, 0.8333, 0.1654], ["Ga", 1.0, 0.3333, 0.1654], ["N", 0.0, 0.5, 0.1789], ["N", 0.1667, 0.8333, 0.1789], ["N", 0.0, 0.0, 0.1789], ["N", 0.1667, 0.3333, 0.1789], ["N", 0.3333, 0.6667, 0.1789], ["N", 0.3333, 0.1667, 0.1789], ["N", 0.5, 0.5, 0.1789], ["N", 0.6667, 0.8333, 0.1789], ["N", 0.5, 0.0, 0.1789], ["N", 0.6667, 0.3333, 0.1789], ["N", 0.8333, 0.6667, 0.1789], ["N", 0.8333, 0.1667, 0.1789], ["Ga", 0.0, 0.5, 0.2205], ["Ga", 0.1667, 0.8333, 0.2205], ["Ga", 0.0, 0.0, 0.2205], ["Ga", 0.1667, 0.3333, 0.2205], ["Ga", 0.3333, 0.6667, 0.2205], ["Ga", 0.3333, 0.1667, 0.2205], ["Ga", 0.5, 0.5, 0.2205], ["Ga", 0.6667, 0.8333, 0.2205], ["Ga", 0.5, 0.0, 0.2205], ["Ga", 0.6667, 0.3333, 0.2205], ["Ga", 0.8333, 0.6667, 0.2205], ["Ga", 0.8333, 0.1667, 0.2205], ["N", 0.1667, 0.6667, 0.2341], ["N", 0.3333, 1.0, 0.2341], ["N", 0.1667, 0.1667, 0.2341], ["N", 0.3333, 0.5, 0.2341], ["N", 0.5, 0.8333, 0.2341], ["N", 0.5, 0.3333, 0.2341], ["N", 0.6667, 0.6667, 0.2341], ["N", 0.8333, 1.0, 0.2341], ["N", 0.6667, 0.1667, 0.2341], ["N", 0.8333, 0.5, 0.2341], ["N", 0.0, 0.8333, 0.2341], ["N", 1.0, 0.3333, 0.2341], ["H", 0.3333, 1.0, 0.2557], ["H", 0.1667, 0.1667, 0.2557], ["H", 0.3333, 0.5, 0.2557], ["H", 0.5, 0.8333, 0.2557], ["H", 0.6667, 0.6667, 0.2557], ["H", 0.6667, 0.1667, 0.2557], ["H", 0.8333, 0.5, 0.2557], ["H", 0.0, 0.8333, 0.2557], ["H", 1.0, 0.3333, 0.2557], ["O", 0.5217, 0.0061, 0.6349], ["O", 0.9261, 0.6144, 0.8512], ["O", 0.3243, 0.9452, 0.7034], ["Ta", 0.9494, 0.7101, 0.7201], ["O", 0.7007, 0.4924, 0.8218], ["Ta", 0.8317, 0.4811, 0.9452], ["N", 0.3034, 0.7186, 0.7289], ["O", 0.3627, 0.0986, 0.8577], ["Ta", 0.9588, 0.0628, 0.7168], ["O", 0.6853, 0.6765, 0.9153], ["Si", 0.4606, 0.9475, 0.7841], ["O", 0.2365, 0.3494, 0.9598], ["N", 0.8424, 0.3393, 0.8256], ["O", 0.844, 0.7888, 0.8718], ["O", 0.3041, 0.1123, 0.959], ["O", 0.9208, 0.5116, 0.7833], ["O", 0.2456, 0.4872, 0.6679], ["Ta", 0.1606, 0.1788, 0.9329], ["N", 0.6463, 0.7644, 0.7582], ["Si", 0.7921, 0.7297, 0.6589], ["Ta", 0.1962, 0.5837, 0.6986], ["Ta", 0.0006, 0.0462, 0.8171], ["Si", 0.5605, 0.3788, 0.8047], ["Si", 0.1092, 0.3513, 0.7513], ["O", 0.1054, 0.2109, 0.7368], ["O", 0.5172, 0.475, 0.8691], ["N", 0.3897, 0.6237, 0.8333], ["O", 0.8998, 0.9404, 0.7806], ["Si", 0.6232, 0.8626, 0.7833], ["Si", 0.7976, 0.5126, 0.7655], ["O", 0.9613, 0.4786, 0.6353], ["O", 0.094, 0.426, 0.7215], ["O", 0.8374, 0.3379, 0.6839], ["N", 0.8908, 0.0706, 0.6776], ["N", 0.6659, 0.3402, 0.6407], ["Ta", 0.4136, 0.5488, 0.8734], ["N", 0.2241, 0.3813, 0.8561], ["O", 0.7064, 0.3621, 0.8675], ["O", 0.2463, 0.9402, 0.6438], ["O", 0.6406, 0.8499, 0.8168], ["O", 0.2361, 0.1171, 0.9046], ["Si", 0.8233, 0.3571, 0.6499], ["O", 0.4196, 0.1601, 0.6703], ["N", 0.2948, 0.626, 0.9597], ["O", 0.3412, 0.9591, 0.9134], ["N", 0.7166, 0.8287, 0.9621], ["O", 0.8403, 0.4898, 0.7305], ["Ta", 0.4459, 0.5723, 0.6684], ["Si", 0.3434, 0.9897, 0.947], ["O", 0.7134, 0.2255, 0.7346], ["O", 0.761, 0.6309, 0.6318], ["N", 0.7419, 0.3074, 0.9657], ["O", 0.9201, 0.8831, 0.6476], ["O", 0.1227, 0.8165, 0.7385], ["Ta", 0.416, 0.648, 0.7502], ["O", 0.8078, 0.2071, 0.6362], ["O", 0.6582, 0.1789, 0.9129], ["O", 0.6213, 0.3502, 0.6981], ["Si", 0.8006, 0.1804, 0.8432], ["O", 0.3445, 0.8083, 0.8701], ["O", 0.3767, 0.9725, 0.7583], ["Ta", 0.2732, 0.4389, 0.8165], ["Si", 0.2075, 0.0516, 0.8715], ["N", 0.1261, 0.8684, 0.8756], ["Si", 0.7776, 0.1568, 0.7571], ["N", 0.4397, 0.783, 0.7781], ["N", 0.0887, 0.0974, 0.8576], ["O", 0.6597, 0.4162, 0.921], ["O", 0.5839, 0.9979, 0.6857], ["Si", 0.2849, 0.8626, 0.734], ["O", 0.8157, 0.0658, 0.7342], ["N", 0.9178, 0.8794, 0.7249], ["O", 0.4258, 0.5953, 0.7079], ["Si", 0.715, 0.3377, 0.9001], ["Ta", 0.3981, 0.9296, 0.6686], ["Si", 0.727, 0.7966, 0.8908], ["Si", 0.9562, 0.3965, 0.7978], ["O", 0.1422, 0.2125, 0.8035], ["N", 0.2215, 0.8371, 0.962], ["O", 0.1135, 0.4628, 0.8087], ["N", 0.5069, 0.0385, 0.9605], ["O", 0.4343, 0.4107, 0.8055], ["N", 0.8429, 0.6753, 0.7566], ["Ta", 0.7179, 0.034, 0.6579], ["Si", 0.8184, 0.9755, 0.9437], ["O", 0.5221, 0.224, 0.8147], ["N", 0.6456, 0.0311, 0.7763], ["N", 0.5038, 0.5472, 0.9612], ["N", 0.2692, 0.4715, 0.7649], ["N", 0.0181, 0.5651, 0.9612], ["O", 0.8658, 0.0987, 0.8235], ["Si", 0.9723, 0.7809, 0.8556], ["O", 0.1401, 0.0856, 0.6716], ["O", 0.348, 0.5102, 0.913], ["O", 0.7793, 0.621, 0.9625], ["O", 0.3061, 0.2012, 0.6277], ["Si", 0.6632, 0.152, 0.9465], ["N", 0.6273, 0.0828, 0.8505], ["Si", 0.2433, 0.8275, 0.8917], ["O", 0.9246, 0.2294, 0.8677], ["Si", 0.9966, 0.0527, 0.6534], ["O", 0.8504, 0.6769, 0.6848], ["N", 0.0852, 0.2401, 0.9081], ["O", 0.6359, 0.4037, 0.7722], ["Si", 0.486, 0.0947, 0.8371], ["O", 0.8059, 0.9461, 0.9102], ["O", 0.3456, 0.7458, 0.6678], ["Si", 0.8194, 0.8148, 0.7579], ["Si", 0.7526, 0.3457, 0.7118], ["O", 0.6963, 0.9088, 0.6307], ["O", 0.8808, 0.4259, 0.9113], ["O", 0.7815, 0.0986, 0.9553], ["Si", 0.2707, 0.0958, 0.6533], ["O", 0.449, 0.6142, 0.6262], ["N", 0.4174, 0.9431, 0.8179], ["O", 0.6472, 0.7215, 0.6698], ["O", 0.1708, 0.6902, 0.913], ["Si", 0.6635, 0.6652, 0.9488], ["Si", 0.1801, 0.6785, 0.9473], ["Si", 0.5517, 0.3237, 0.6669], ["O", 0.4817, 0.4233, 0.6641], ["N", 0.9427, 0.2866, 0.7693], ["Si", 0.8019, 0.4589, 0.8412], ["O", 0.9865, 0.0404, 0.9561], ["Si", 0.0785, 0.2406, 0.8715], ["Si", 0.3488, 0.5173, 0.9467], ["N", 0.0218, 0.1425, 0.6232], ["Ta", 0.4928, 0.824, 0.8442], ["O", 0.0661, 0.6409, 0.6958], ["O", 0.9983, 0.8676, 0.8261], ["N", 0.5761, 0.7679, 0.8754]]}, "definitions": "The barrier for holes is the channel's valence edge less the insulator's, and that for electrons is the insulator's conduction edge less the channel's. By our own rule, the glass's valence edge passes over one filled level for every 20 anions, which in oxides usually puts it 0.2 to 0.7 eV under the highest, and with nitrogen can put it further. Its conduction edge passes over up to as many empty levels that are spread over fewer than ten atoms.", "run_times": ["r²SCAN and HSE06 on the channel's crystal (4 atoms): 11 s on 16 vCPUs (Intel Xeon).", "melt, quench and vibrations of the glass with PET-MAD, 6 runs (115 atoms): 1,551 to 2,114 s each on 4 vCPUs (AMD EPYC).", "r²SCAN relaxation of the glass in the DFT code, 6 runs (115 atoms): 243 to 648 s each on 16 vCPUs (AMD EPYC, Intel Xeon).", "levels of the glass in the DFT code, once with HSE06 and twice with dielectric-dependent PBE0, 6 runs (115 atoms): 191 to 747 s each on 16 vCPUs (AMD EPYC, Intel Xeon).", "melt and quench of the insulator on the channel with PET-MAD, 10 runs (299 atoms): 1,146 to 1,755 s each on 16 vCPUs (AMD EPYC, Intel Xeon).", "r²SCAN relaxation of the stack in the DFT code, 10 runs (389 atoms): 468 to 1,079 s each on 16 vCPUs (AMD EPYC, Intel Xeon)."]}